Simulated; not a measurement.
{"material": "Pm-3m FeCo(110) on Im-3m Mo(110)", "family": "joints between two conductors", "design": {"substrate": "Mo", "film": "FeCo", "fit": 1}, "method": "One abrupt interface between two stoichiometric slabs in vacuum, at 0 K, with the film strained to the substrate. Indices are on the axes of each space group's standard setting. Each crystal was relaxed beforehand in r²SCAN+rVV10 in VASP. The learned potential PET-MAD ranked its faces and endings, and with D3 chose the arrangement, and but for magnetic metals and some other magnets set the film's thinning and inner displacements and each slab's far face, which DFT holds as they are. r²SCAN+rVV10 in our DFT code (PAW, 480 eV, dipole correction) relaxed up to 6 Å on each side of the interface, and the same atoms of each slab alone, for up to three pairs of endings. The values are those of the pair with the highest work of separation less the cost of its two cuts, which is the potential's less what the bare slabs gain in DFT.", "check_against_measurements": {"summary": "The works were compared with published values for 30 pairs. The 6 pairs of solid elements, whose values rest on estimated surface energies, were 0.27 J/m² off (root mean square), but the 24 of a metal on a carbide, nitride or boride, mostly measured as liquid drops and then raised by 28% (the median by which the solid metals' calculated surface energies exceed their liquids' measured surface tensions), were 1.3 J/m² too high on average, and their differences hardly beat predicting none (1.15 against 1.26 J/m²). The work functions of 41 faces, nearly all of elements, were 0.31 eV off, and 0.11 eV too low on average. Works between other compounds, and the distance, are unchecked. About a fifth of the library was added after this comparison: most of its magnets, ordered alloys and semimetals, every crystal of over 24 atoms, and those with Pr, Nd or a noble gas.", "properties": {"work of separation": {"bar": "missed, with an error in a change of 1.18 J/m², against a bar of 0.45 and 1.44 for predicting no change", "least_change_taken_as_resolved": "1.45 J/m²"}, "contact potential": {"bar": "missed, with an error in a change of 0.41 eV, against a bar of 0.30 and 0.82 for predicting no change", "least_change_taken_as_resolved": "0.45 eV"}}}, "warnings": ["Nothing tests how far the two crystals would react in time, or whether this interface could be grown. Other faces, endings or oxygen contents can give very different values."], "substrate": {"formula": "Mo", "space_group": "Im-3m", "lattice_lengths_A": [3.149, 3.149, 3.149], "face": "(110)", "cells_in_the_ending": 1, "outer_planes_before_relaxing": "Mo, Mo at 2.2 Å", "bare_work_function_eV": 4.67}, "film": {"formula": "FeCo", "space_group": "Pm-3m", "lattice_lengths_A": [2.828, 2.828, 2.828], "face": "(110)", "cells_in_the_ending": 1, "outer_planes_before_relaxing": "FeCo, FeCo at 2.0 Å", "on_the_relaxed_bare_face": "each element's outermost atom lies at a depth of 0.0 Å for Fe and 0.2 Å for Co", "note": "The lattice lengths are the unstrained crystal's, and the bare levels the strained film's.", "bare_work_function_eV": 5.18}, "fit": "2 cells of FeCo(110) on 3 of Mo(110), with [001] along [1-1-1], in 21.0 Å² and 42 atoms; the film is strained by −3.6% and −3.6% in the plane and +3.9% along its normal", "values": {"work_of_separation_J_per_m2": 5.09, "shortest_distance_across_A": 2.55, "contact_potential_eV": 0.51}, "standard_errors": {}, "definitions": {"work_of_separation_J_per_m2": "The energy to part the interface into two relaxed slabs, with the film still strained.", "shortest_distance_across_A": "The shortest distance between an atom of the substrate and one of the film.", "contact_potential_eV": "The film's work function less the substrate's, on the bare faces that join."}, "search": ["the learned potential PET-MAD, with D3's dispersion, relaxed 32 placings, and has a work of separation of 5.79 J/m² for this one", "FeCo ends, before relaxing and in one cell of its face, in FeCo, FeCo at 2.0 Å", "the potential has no spin, and was given Cr in place of Fe and Ni in place of Co", "in the search, ferromagnetic FeCo kept its bulk's structure throughout"], "other_endings": [], "bonding": "shortest distance across 2.55 Å (Fe–Mo, the film's atom first); contacts within 1.17 times their covalent radii and 0.7 Å of both atoms' shortest: Fe–Mo 28.5 per nm² at 2.55–2.97 Å, Co–Mo 19.0 per nm² at 2.63–2.69 Å", "structure": {"cell_A": [[2.727, 0.0, 0.0], [0.0, 7.713, 0.0], [0.0, 0.0, 38.4]], "symbols": "Mo Mo Mo Mo Mo Mo Mo Mo Mo Mo Mo Mo Mo Mo Mo Mo Mo Mo Fe Co Fe Co Fe Co Fe Co Fe Co Fe Co Fe Co Fe Co Fe Co Fe Co Fe Co Fe Co", "substrate_atoms": 18, "positions_from_the_learned_potential_A": [[0.91, 1.29, 7.42], [2.73, 7.71, 9.54], [0.91, 1.29, 11.77], [0.0, 0.0, 13.99], [0.91, 1.28, 16.22], [0.02, 7.68, 18.43], [2.73, 3.86, 7.42], [1.82, 2.57, 9.54], [0.0, 3.86, 11.77], [1.82, 2.57, 13.99], [0.0, 3.86, 16.19], [1.8, 2.61, 18.42], [1.82, 6.43, 7.42], [0.91, 5.14, 9.54], [1.82, 6.43, 11.77], [0.91, 5.14, 13.98], [1.81, 6.42, 16.19], [0.91, 5.14, 18.39], [0.91, 5.15, 30.98], [2.28, 7.08, 30.98], [0.91, 7.08, 28.9], [2.28, 5.15, 28.9], [0.91, 5.15, 26.82], [2.28, 7.08, 26.82], [0.91, 7.08, 24.74], [2.28, 5.15, 24.74], [0.91, 5.15, 22.67], [2.28, 7.08, 22.67], [0.91, 7.08, 20.59], [2.28, 5.15, 20.59], [0.91, 1.29, 30.98], [2.28, 3.22, 30.98], [0.91, 3.22, 28.9], [2.28, 1.29, 28.9], [0.91, 1.29, 26.82], [2.28, 3.22, 26.82], [0.91, 3.22, 24.74], [2.28, 1.29, 24.74], [0.91, 1.29, 22.67], [2.28, 3.22, 22.67], [0.91, 3.22, 20.59], [2.28, 1.29, 20.59]], "relaxed_positions_A": [[0.91, 1.29, 7.42], [2.73, 7.71, 9.54], [0.91, 1.29, 11.77], [-0.0, 0.0, 13.98], [0.91, 1.29, 16.2], [-0.04, 7.69, 18.4], [2.73, 3.86, 7.42], [1.82, 2.57, 9.54], [0.0, 3.86, 11.77], [1.82, 2.57, 13.98], [0.01, 3.86, 16.2], [1.86, 2.6, 18.4], [1.82, 6.43, 7.42], [0.91, 5.14, 9.54], [1.82, 6.43, 11.77], [0.91, 5.14, 13.98], [1.81, 6.43, 16.2], [0.91, 5.15, 18.41], [0.91, 5.15, 30.94], [2.28, 7.08, 30.94], [0.91, 7.08, 28.86], [2.28, 5.15, 28.86], [0.91, 5.15, 26.78], [2.28, 7.08, 26.78], [0.91, 7.08, 24.75], [2.28, 5.15, 24.75], [0.91, 5.15, 22.71], [2.28, 7.08, 22.72], [0.96, 7.08, 20.66], [2.28, 5.15, 20.66], [0.91, 1.29, 30.94], [2.28, 3.22, 30.94], [0.91, 3.22, 28.86], [2.28, 1.29, 28.86], [0.91, 1.29, 26.78], [2.28, 3.22, 26.78], [0.91, 3.23, 24.75], [2.28, 1.3, 24.75], [0.91, 1.3, 22.71], [2.27, 3.23, 22.72], [0.87, 3.22, 20.66], [2.28, 1.3, 20.71]], "largest_force_eV_per_A": 0.065}, "run_times": ["structure search with the learned potential PET-MAD and D3 (42 atoms): 51 s on 16 vCPUs (AMD EPYC).", "r²SCAN+rVV10 relaxation of a slab in our DFT code, 3 runs (18 to 42 atoms): 29 to 225 s each on 16 vCPUs (AMD EPYC).", "r²SCAN+rVV10 single point of a slab in our DFT code, 3 runs (18 to 42 atoms): 14 to 229 s each on 16 vCPUs (AMD EPYC, Intel Xeon)."]}